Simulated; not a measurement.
{"material": "amorphous Hf₀.₉Sc₀.₁O₁.₉₅ on AlGaAs₂", "family": "amorphous insulators on silicon, germanium and other cubic channels", "design": {"channel": "AlGaAs2", "host": "Hf", "guest": "Sc", "share": 0.1, "nitrogen": 0}, "what": "one cell of amorphous Hf₀.₉Sc₀.₁O₁.₉₅", "formula": "Hf32Sc4O70", "method": "Quenched from the melt with the learned potential PET-MAD, which also gave the vibrations, and relaxed with its cell in r²SCAN (our DFT code). The gap with vibrations is from one snapshot, so its difference from the gap at rest is noisy. A gap is at Γ. It passes over one filled level for every 20 anions, and up to as many empty ones that are spread over fewer than ten atoms. The optical permittivity is from r²SCAN in VASP.", "check_against_measurements": {"summary": "This method failed its check, against internal photoemission from one group on 12 channels and photoemission from seven groups on silicon. Between channels, a change in the insulator's conduction edge over the channel's valence edge was 0.68 eV off (root mean square), where 0.5 was allowed and predicting no change gives 0.70. A change of insulator was 0.69 eV off for electrons, against 0.64, and 0.87 for holes, against 0.92. Without silica, both were about twice as far off as predicting no change. Against internal photoemission, the conduction edges of insulators other than silica lay 0.5 eV too low on silicon, on average, and 0.5 eV too high on germanium. Barriers for holes were 0.7 eV too high on average, and Al₂O₃'s and HfO₂'s on silicon 0.9 to 2.3 eV too high. Nine of the alloy channels weren't compared, SiGe among them. The channel's gap, which the barrier for electrons subtracts, is unchecked, as are the density, the permittivity and the bonds.", "properties": {}}, "caveats": ["By our own rule, a cell is partly crystallised if its cations' strongest Bragg peak is over half a perfect crystal's. Glassy ones have 0.15 to 0.4 of it, and some lie between.", "The hybrid's gaps of these glasses can miss those of real films by about 2 eV either way. Silica's is 9.9 eV against a measured 8.9 (Afanas'ev and Stesmans, 2000)."], "quench_ps": 13.8, "partly_crystallised": false, "density_g_cm3": 8.221, "optical_permittivity_zz": 3.975, "gap_ev": {"r2scan": 4.577, "hse06": 5.692, "dielectric_dependent_pbe0": 6.465, "dielectric_dependent_pbe0_with_vibrations": 6.257}, "cations": {"Hf": {"anions_around": 6.281, "median_bond_angstrom": 2.098}, "Sc": {"anions_around": 6.0, "median_bond_angstrom": 2.099}}, "largest_force_left_ev_angstrom": 0.038, "structure_from_learned_potential": {"lattice_angstrom": [[11.216, 0.0, 0.0], [0.0, 11.216, 0.0], [0.0, 0.0, 11.216]], "sites_fractional": [["O", 0.6188, 0.3981, 0.8732], ["Hf", 0.7708, 0.7567, 0.9051], ["Hf", 0.6539, 0.0639, 0.4927], ["Sc", 0.1097, 0.0865, 0.5523], ["Hf", 0.9393, 0.2206, 0.0682], ["Hf", 0.6012, 0.3282, 0.0731], ["O", 0.4295, 0.5111, 0.7024], ["O", 0.2895, 0.7883, 0.8541], ["O", 0.0615, 0.9276, 0.4482], ["O", 0.0502, 0.2781, 0.5023], ["O", 0.9796, 0.4216, 0.775], ["O", 0.5455, 0.1997, 0.1935], ["O", 0.8385, 0.0756, 0.0912], ["Hf", 0.124, 0.8673, 0.8229], ["O", 0.9525, 0.2645, 0.2339], ["Hf", 0.8056, 0.6091, 0.5613], ["Hf", 0.6381, 0.7659, 0.381], ["Hf", 0.8821, 0.0122, 0.7349], ["Hf", 0.5657, 0.5596, 0.8024], ["Hf", 0.337, 0.0827, 0.738], ["O", 0.5212, 0.7336, 0.746], ["O", 0.2234, 0.02, 0.8611], ["O", 0.6731, 0.058, 0.676], ["O", 0.9749, 0.6659, 0.5129], ["O", 0.1728, 0.5596, 0.9206], ["Hf", 0.2728, 0.4326, 0.188], ["Hf", 0.8839, 0.9261, 0.3876], ["O", 0.6955, 0.7657, 0.5581], ["O", 0.7832, 0.3087, 0.7398], ["Sc", 0.2098, 0.1543, 0.9886], ["O", 0.954, 0.7287, 0.1477], ["O", 0.8011, 0.8632, 0.0373], ["O", 0.4803, 0.2101, 0.7186], ["O", 0.0762, 0.0785, 0.091], ["O", 0.4083, 0.7668, 0.0848], ["Hf", 0.6174, 0.8758, 0.6968], ["O", 0.6142, 0.6785, 0.9494], ["Hf", 0.6464, 0.2068, 0.796], ["Hf", 0.4581, 0.8083, 0.9107], ["O", 0.4857, 0.0962, 0.3909], ["O", 0.7772, 0.0919, 0.8606], ["O", 0.4645, 0.7729, 0.3725], ["O", 0.8705, 0.4397, 0.5204], ["Hf", 0.2758, 0.6151, 0.7821], ["Hf", 0.729, 0.5287, 0.2534], ["O", 0.5297, 0.9324, 0.548], ["O", 0.8604, 0.606, 0.9365], ["O", 0.6718, 0.5005, 0.0833], ["O", 0.0365, 0.7725, 0.946], ["Hf", 0.031, 0.6098, 0.0262], ["O", 0.1449, 0.6, 0.1704], ["O", 0.3512, 0.3068, 0.2867], ["O", 0.2089, 0.3402, 0.0513], ["O", 0.1536, 0.418, 0.3307], ["O", 0.5537, 0.9612, 0.1109], ["O", 0.787, 0.3072, 0.01], ["O", 0.9714, 0.9669, 0.2447], ["Hf", 0.975, 0.9114, 0.0671], ["O", 0.6565, 0.2351, 0.4752], ["Hf", 0.3579, 0.3428, 0.6783], ["Hf", 0.5038, 0.5999, 0.0919], ["O", 0.6332, 0.3846, 0.2716], ["O", 0.692, 0.5849, 0.4247], ["O", 0.7995, 0.8419, 0.7483], ["Hf", 0.9343, 0.3198, 0.6389], ["O", 0.1578, 0.8578, 0.1441], ["O", 0.2486, 0.2119, 0.6102], ["O", 0.2975, 0.0888, 0.1383], ["O", 0.9793, 0.9715, 0.8863], ["O", 0.406, 0.3469, 0.5032], ["O", 0.2914, 0.7559, 0.5616], ["Hf", 0.1124, 0.778, 0.5518], ["Hf", 0.2797, 0.7473, 0.2223], ["Hf", 0.134, 0.3795, 0.8819], ["O", 0.9827, 0.1492, 0.6785], ["O", 0.8375, 0.0258, 0.5285], ["O", 0.4536, 0.9568, 0.7846], ["O", 0.6263, 0.6736, 0.2204], ["O", 0.214, 0.4477, 0.7252], ["O", 0.2828, 0.251, 0.8392], ["O", 0.4496, 0.423, 0.0838], ["O", 0.7384, 0.5712, 0.7299], ["O", 0.6307, 0.8923, 0.8885], ["O", 0.0507, 0.2248, 0.9217], ["Hf", 0.4504, 0.0499, 0.216], ["Hf", 0.8277, 0.4338, 0.8854], ["Hf", 0.3718, 0.8864, 0.4802], ["Sc", 0.238, 0.2886, 0.4314], ["O", 0.2685, 0.9907, 0.5975], ["O", 0.9832, 0.4317, 0.0024], ["O", 0.0431, 0.9165, 0.668], ["O", 0.9077, 0.5174, 0.2779], ["O", 0.3136, 0.9239, 0.3054], ["O", 0.8456, 0.7576, 0.3533], ["Hf", 0.1558, 0.0152, 0.2463], ["Hf", 0.5193, 0.2821, 0.3698], ["O", 0.3705, 0.5856, 0.2204], ["O", 0.6969, 0.9424, 0.3578], ["Hf", 0.6906, 0.0203, 0.0113], ["O", 0.1281, 0.7066, 0.72], ["Hf", 0.0036, 0.6667, 0.304], ["Sc", 0.9837, 0.3706, 0.3624], ["O", 0.161, 0.7266, 0.3681], ["O", 0.5879, 0.1733, 0.9635], ["O", 0.4183, 0.6048, 0.9141], ["O", 0.1811, 0.1265, 0.3828]]}, "structure_after_r2scan": {"lattice_angstrom": [[11.028, 0.175, 0.311], [0.175, 11.34, -0.096], [0.311, -0.096, 11.337]], "sites_fractional": [["O", 0.6224, 0.4069, 0.8796], ["Hf", 0.7689, 0.7569, 0.8923], ["Hf", 0.6609, 0.0662, 0.494], ["Sc", 0.1032, 0.0858, 0.5484], ["Hf", 0.9283, 0.2017, 0.0762], ["Hf", 0.606, 0.3269, 0.0756], ["O", 0.4348, 0.5104, 0.7025], ["O", 0.2866, 0.7867, 0.8632], ["O", 0.0719, 0.9194, 0.4376], ["O", 0.0439, 0.2664, 0.4995], ["O", 0.9806, 0.4114, 0.7839], ["O", 0.5714, 0.2002, 0.1978], ["O", 0.8244, 0.0619, 0.0921], ["Hf", 0.1243, 0.8688, 0.8182], ["O", 0.9448, 0.2562, 0.2362], ["Hf", 0.8082, 0.6125, 0.5488], ["Hf", 0.6408, 0.7657, 0.3799], ["Hf", 0.8777, 0.0091, 0.7322], ["Hf", 0.5714, 0.5589, 0.7968], ["Hf", 0.3341, 0.0909, 0.7388], ["O", 0.5206, 0.7348, 0.7513], ["O", 0.2134, 0.0208, 0.8549], ["O", 0.6758, 0.0598, 0.6763], ["O", 0.9833, 0.6629, 0.5125], ["O", 0.1737, 0.5563, 0.9262], ["Hf", 0.2722, 0.4291, 0.1862], ["Hf", 0.8902, 0.9118, 0.3932], ["O", 0.684, 0.7668, 0.5552], ["O", 0.7781, 0.3103, 0.7407], ["Sc", 0.2016, 0.1498, 0.9875], ["O", 0.9546, 0.7301, 0.1569], ["O", 0.7882, 0.8561, 0.0318], ["O", 0.4818, 0.2165, 0.7136], ["O", 0.0666, 0.0585, 0.0829], ["O", 0.4236, 0.7643, 0.0903], ["Hf", 0.6084, 0.8784, 0.6959], ["O", 0.6188, 0.6729, 0.9437], ["Hf", 0.6431, 0.2093, 0.7975], ["Hf", 0.4532, 0.8062, 0.9156], ["O", 0.4824, 0.1021, 0.3947], ["O", 0.7671, 0.0903, 0.8619], ["O", 0.4648, 0.7898, 0.3636], ["O", 0.8729, 0.4395, 0.5267], ["Hf", 0.2806, 0.6111, 0.7924], ["Hf", 0.7335, 0.5295, 0.2507], ["O", 0.5302, 0.9469, 0.5517], ["O", 0.8689, 0.6137, 0.9257], ["O", 0.6888, 0.496, 0.077], ["O", 0.0504, 0.7783, 0.956], ["Hf", 0.0277, 0.6138, 0.0283], ["O", 0.1276, 0.5673, 0.1687], ["O", 0.3587, 0.287, 0.2769], ["O", 0.2108, 0.3391, 0.0527], ["O", 0.1538, 0.406, 0.334], ["O", 0.528, 0.9807, 0.1087], ["O", 0.7888, 0.2965, 0.0088], ["O", 0.9613, 0.964, 0.2461], ["Hf", 0.9574, 0.9053, 0.0693], ["O", 0.6641, 0.2344, 0.4666], ["Hf", 0.359, 0.3461, 0.6679], ["Hf", 0.5108, 0.5968, 0.0881], ["O", 0.6268, 0.3969, 0.269], ["O", 0.6882, 0.585, 0.4215], ["O", 0.7941, 0.8436, 0.7376], ["Hf", 0.9336, 0.3209, 0.6447], ["O", 0.1752, 0.8455, 0.173], ["O", 0.2467, 0.2248, 0.6066], ["O", 0.2793, 0.0967, 0.1359], ["O", 0.9645, 0.9593, 0.8804], ["O", 0.4045, 0.3566, 0.4935], ["O", 0.2999, 0.7917, 0.537], ["Hf", 0.1238, 0.7741, 0.5438], ["Hf", 0.3149, 0.7602, 0.2475], ["Hf", 0.133, 0.3785, 0.8903], ["O", 0.9768, 0.1482, 0.6815], ["O", 0.8444, 0.0248, 0.5254], ["O", 0.4471, 0.9614, 0.7866], ["O", 0.6299, 0.6716, 0.2185], ["O", 0.2174, 0.4485, 0.7352], ["O", 0.2757, 0.2461, 0.8387], ["O", 0.4522, 0.4239, 0.0845], ["O", 0.7415, 0.5823, 0.7202], ["O", 0.6223, 0.8921, 0.8895], ["O", 0.0455, 0.2268, 0.9357], ["Hf", 0.4326, 0.0845, 0.2177], ["Hf", 0.8275, 0.4372, 0.9013], ["Hf", 0.3774, 0.9288, 0.4706], ["Sc", 0.239, 0.28, 0.4278], ["O", 0.2674, 0.0102, 0.5998], ["O", 0.9754, 0.4405, 0.0085], ["O", 0.0455, 0.9136, 0.6616], ["O", 0.9086, 0.5119, 0.2907], ["O", 0.3255, 0.9456, 0.2994], ["O", 0.8475, 0.7444, 0.3649], ["Hf", 0.1491, 0.0075, 0.243], ["Hf", 0.5286, 0.286, 0.3693], ["O", 0.3679, 0.5857, 0.2177], ["O", 0.7043, 0.9379, 0.3637], ["Hf", 0.6754, 0.0192, 0.0097], ["O", 0.1487, 0.7085, 0.7117], ["Hf", 0.0187, 0.6518, 0.3012], ["Sc", 0.9788, 0.3614, 0.3655], ["O", 0.1747, 0.7037, 0.3676], ["O", 0.5762, 0.1813, 0.9644], ["O", 0.4203, 0.6047, 0.9178], ["O", 0.1839, 0.1184, 0.3824]]}, "run_times": ["r²SCAN and HSE06 on the channel's crystal in our DFT code (8 atoms): 41 s on 16 vCPUs (AMD EPYC).", "melt, quench and vibrations of the glass with PET-MAD, 6 runs (106 atoms): 2,211 to 2,326 s each on 4 vCPUs (AMD EPYC).", "r²SCAN relaxation of the glass in our DFT code, 6 runs (106 atoms): 157 to 809 s each on 16 vCPUs (AMD EPYC, Intel Xeon).", "levels of the glass in our DFT code, once with HSE06 and twice with dielectric-dependent PBE0, 6 runs (106 atoms): 526 to 819 s each on 16 vCPUs (AMD EPYC, Intel Xeon).", "melt and quench of the insulator on the channel with PET-MAD, 10 runs (227 atoms): 1,003 to 1,336 s each on 16 vCPUs (AMD EPYC).", "r²SCAN relaxation of the stack in our DFT code, 10 runs (227 atoms): 254 to 584 s each on 16 vCPUs (Intel Xeon)."]}